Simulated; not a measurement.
{"formula": "Ag2CuNiF6", "space_group": "P2_1/c", "property": "band gap", "method": {"name": "HSE06, without phonons or spin–orbit coupling", "program": "dft", "known_error": "In our tests on 44 magnetic insulators of 3d metals, HSE06 missed the measured gap, mostly an edge of absorption, by 0.7 eV on average, and was usually too wide."}, "notes": ["Excitations within a partly filled d shell can absorb light far below this gap.", "Coordinates of k are in the reciprocal axes of the conventional cell.", "The remaining notes are on the crystal's structure and ground state.", "r²SCAN+U can choose the wrong magnetic order, or give one to a crystal that really has none."], "caution": "The crystal's structure or ground state is in some doubt; see the notes after the results.", "structure": {"cell": {"a": 5.381, "b": 5.389, "c": 10.032, "beta": 122.65}, "sites": [["Ag", "4e", 0.2565, 0.0277, 0.75], ["Cu", "2a", 0, 0, 0], ["Ni", "2d", 0.5, 0, 0.5], ["F", "4e", 0.2112, 0.0123, 0.2686], ["F", "4e", 0.2195, 0.7034, 0.0292], ["F", "4e", 0.3262, 0.1914, 0.0299]], "relaxed_in": "r²SCAN+U (U = 2.4 eV on Ni)", "starting_structure": "a calculated one from the Alexandria database"}, "values": {"band_gap_eV": 3.75, "gap_type": "indirect", "valence_top_at": "zone-boundary point k = (0.5, 0.5, −0.5)", "conduction_bottom_at": "Γ", "least_direct_gap_eV": 3.83, "least_direct_gap_at": "Γ", "sizes_of_the_largest_moments_within_atomic_spheres_μB": {"Ni": 1.74, "Cu": 0.82}}, "ground_state": {"method": "r²SCAN+U", "program": "dft", "energy_above_hull_meV_per_atom": 7, "band_gap_eV": 1.46, "magnetic_order": "antiferromagnetic"}, "notes_on_the_results": {"notes": ["The remaining notes are on the crystal's structure and ground state.", "In rougher runs, whose k-points may differ, another magnetic order lies only 1.6 meV per Cu or Ni atom above the one that is given, and has a gap in r²SCAN+U that is about 0.3 eV narrower."]}, "run_times": {"this_property": ["HSE06 single point with band energies (20 atoms, 36 k-points, bands at 7 k-points, spin-polarised): 77 s on 16 vCPUs (AMD EPYC)."]}}